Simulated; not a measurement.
{"title": "BH₃(g) → BH₂* + H*, at the two atoms of one dimer (bare C and bare C) on otherwise H-covered diamond(001)-2×1", "sort": "dissociative adsorption", "process": "epitaxy on diamond from the vapour, or its doping, pretreatment or contamination", "equation": "BH₃(g) → BH₂* + H*", "surface": "H-covered diamond(001)-2×1: rows of dimers, eight to a cell. Each dangling bond bears H, except at the reacting site. The site is the two atoms of one dimer (C and C), which are bare. What it costs to uncover a site isn't counted. In the equation, * marks a group on the surface.", "molecules": ["borane"], "series": [{"series": "dissociative adsorption, as the crystal changes (reaction: BH₃(g) → BH₂* + H*; face: (001)-2×1; cover of the other sites: H; site: the two atoms of one dimer)", "what_changes": "the crystal", "here": "diamond, at the two atoms of one dimer (bare C and bare C)"}, {"series": "dissociative adsorption, as the reaction changes (crystal: diamond; face: (001)-2×1; cover of the other sites: H; at the two atoms of one dimer (bare C and bare C))", "what_changes": "the reaction", "here": "BH₃(g) → BH₂* + H*"}, {"series": "dissociative adsorption, as the face changes (reaction: BH₃(g) → BH₂* + H*; crystal: diamond; cover of the other sites: H)", "what_changes": "the face", "here": "(001)-2×1, at the two atoms of one dimer (bare C and bare C)"}], "method": {"slab": "The slab has 7 atomic layers, and was built at the bulk's r²SCAN+rVV10 lattice constants. Its lowest two layers are held, as is the underside's ending of H on dimers. The top's reconstruction and cover were chosen, and weren't tested against others. For this record DFT relaxed all but the 48 held atoms of the slab's 142 (C₁₁₂H₃₀), in a periodic cell of 10.06 by 10.06 Å at 90° (1.01 nm²) that is 25 Å high.", "dft": "Plane-wave PAW DFT in our DFT code, with a cutoff of 510 eV (around which the plane waves fade out), a 2×2 mesh of k-points shifted from Γ by 0.5 and 0.5 of a step, Gaussian smearing of 0.02 eV and a dipole correction. Each gas is one molecule in a box, at the same cutoff. Structures were converged on r²SCAN+rVV10's own forces, to 0.03 eV/Å unless a doubt says otherwise, by our optimiser, in which a learned potential only chooses the next point. Each energy is then a single point with a search for lower electronic states, magnetic ones included. The values in HSE06-D3(BJ), rev-vdW-DF2, RPBE and ωB97M-V are such single points on r²SCAN+rVV10's structures, and not those methods' own minima or saddles. RPBE has no dispersion term, so can put a state that dispersion binds, as it does a large adsorbed molecule, far too high.", "search": "Paths were searched with the potential PET-MAD (PET-MAD-S 1.6, learned from r²SCAN without spin), with D3(BJ) added. From 2 choices of reacting atoms it relaxed 96 poses with the bonds half made, tried to climb from 2 of them to saddles, and drove the bonds from 26 other starts, and found 5 paths, repeats included. 2 of the lowest paths were then tried in DFT. The record gives one that runs downhill from the gas if there is one, and otherwise the lowest, preferring those without side reactions. A lower path, or another reaction altogether, may exist. Any barrier between the gas and the path's start wasn't searched for in DFT.", "clusters": "A value “on a cluster” is the slab's in ωB97M-V, plus the named method's less ωB97M-V's on C9H15B, which is cut from each structure around the reacting atoms, with H on its 12 cut bonds. A gas is its own cluster. Those runs are our DFT code's, all-electron and scalar-relativistic, with the functionals in x2c-TZVPPall with added diffuse functions, and with no counterpoise correction. CCSD(T) is on restricted Hartree–Fock orbitals, with a frozen core and frozen natural orbitals, in x2c-TZVPPall, and MP2 adds the step to x2c-QZVPPall with diffuse functions, without extrapolating. Whatever the cluster leaves out, such as most of a molecule's binding by dispersion, stays the hybrid's. As a test of the cut, the change from r²SCAN+rVV10 to ωB97M-V in the reaction energy differs by 0.08 eV between cluster and slab, or 2% of that value.", "zero_point_terms": "They are harmonic, from the vibrations of 10 atoms at and around the reacting bonds, with all the others held. Each is for r²SCAN+rVV10's own states, and needn't suit a method whose value is between others.", "warnings": "The optimiser's points go through the program's interface for dynamics, which can warn of a trajectory's energy whenever the search jumps to an unrelated structure. A real change of electronic state at a given structure shows against its single point, and is then listed as a doubt."}, "known_errors": ["This sort of step missed our check against measurements. Against 3 measured activation energies of hydrides' and HCl's sticking on Si(001) and Ge(001), with zero-point terms added and the lowest of our mechanisms for each, r²SCAN+rVV10 was off by 0.33 eV on average (98% of their mean size), and too low in each. On the same structures the error was 0.26 eV (77%) in HSE06-D3(BJ), 0.21 eV (62%) in rev-vdW-DF2, 0.19 eV (57%) in RPBE. An apparent activation energy of sticking is only a rough measure of the saddle's energy from the gas.", "In 94 random steps of this kind, a second search with two to four times the tries found a path more than 0.1 eV lower, or one with no barrier, in 6, where barriers averaged 1.0 eV. Six slower ones hadn't ended, and neither search can find a mechanism that wasn't among its routes.", "On our structures, mostly of non-metals, VASP's single points repeated 133 of r²SCAN+rVV10's barriers to 0.008 eV on average (1% of their mean size), and 159 reaction energies to 0.012 eV (1%). A finer k-mesh moved such values by under 0.01 eV on average (under 1%), and by 0.17 eV at most.", "Energies are electronic ones, extrapolated to no smearing, with no zero-point, thermal or entropy terms and no spin–orbit coupling. They hold for this slab and coverage, and the slab's size wasn't varied for this case."], "reacting_bonds": {"site_and_mechanism": "BH₂ goes to a surface C atom and H to the other", "bonds_to_form": ["B143–C7", "H144–C6"], "bonds_to_break": ["B143–H144"]}, "outcome": "No barrier was found along this path. DFT followed it downhill to the reacted state. It starts 0.09 eV below the reactants apart, with the gas's nearest atom 2.6 Å from one of the surface's. That took a rough scan of the bonds' lengths out of a shallow minimum, which rose by no more than 0.01 eV.", "values": [{"quantity": "barrier from the path's start to its end", "definition": "No saddle was found, in r²SCAN+rVV10. The other methods didn't test that.", "eV": {"r²SCAN+rVV10": 0.0}}, {"quantity": "adsorption energy", "definition": "The energy of the path's start less that of the reactants apart. It's negative where the gas binds, before it reacts. Only places near the reacting sites were searched.", "eV": {"r²SCAN+rVV10": -0.09, "CCSD(T) on a cluster": -0.11, "HSE06-D3(BJ)": -0.11, "rev-vdW-DF2": -0.09, "RPBE": 0.03, "ωB97M-V": -0.11}, "agreement": "The slab's 4 methods with dispersion agree on the sign, and span 0.02 eV.", "zero_point_term_to_add_eV": {"r²SCAN+rVV10": 0.03}}, {"quantity": "reaction energy", "definition": "The energy of the path's end less that of the reactants apart. It's negative where the step releases energy. The product is the minimum in which this path ends, and may not be the lowest.", "eV": {"r²SCAN+rVV10": -3.8, "CCSD(T) on a cluster": -3.65, "HSE06-D3(BJ)": -3.89, "rev-vdW-DF2": -3.58, "RPBE": -2.99, "ωB97M-V": -3.85}, "agreement": "The slab's 4 methods with dispersion agree on the sign, and span 0.31 eV, or 8% of r²SCAN+rVV10's value. RPBE, without dispersion, has the same sign as r²SCAN+rVV10.", "zero_point_term_to_add_eV": {"r²SCAN+rVV10": 0.22}}], "states": {"about": "All of these are r²SCAN+rVV10's, unless a key names another method. An atom's number is its place in the cell, and a bonded neighbour is any atom within about 1.3 times the sum of the covalent radii, which at a saddle can be a mere contact. Energies count from the surface before the step, with any arriving gas far away. Stiff vibrations are the harmonic ones above 1300 cm⁻¹, of the atoms around the reacting bonds alone. A slab's gap and edges are those of the whole thin slab at its k-points, surface states and underside included, so they aren't the material's own. Those points omit Γ, so they can overstate even the slab's gap, and serve only to compare states. Where a molecule has no bound empty level, its LUMO is a state of its box. The dipole is the whole cell's, and is positive where its positive end is on top.", "in_order": [{"state": "the surface before the step", "is": "a minimum", "stiff_vibrations_per_cm": [1384], "bonded_neighbours_Å": {"C6": "C7 1.39, C26 1.52, C22 1.52", "C7": "C6 1.39, C27 1.52, C23 1.52"}, "bader_charges_e": {"C6": -0.1, "C7": -0.1}, "gap_eV": {"r²SCAN+rVV10": 2.7, "HSE06-D3(BJ)": 3.6}, "band_edges_from_the_vacuum_eV": {"r²SCAN+rVV10": {"highest_filled": -4.63, "lowest_empty": -1.93}, "HSE06-D3(BJ)": {"highest_filled": -5.03, "lowest_empty": -1.43}}, "dipole_e_Å": -0.06}, {"state": "the arriving gas", "is": "a molecule of BH₃", "lengths_Å": {"B143–H144": 1.19}, "stiff_vibrations_per_cm": [2560, 2691, 2692], "bonded_neighbours_Å": {"B143": "H145 1.19, H146 1.19, H144 1.19", "H144": "B143 1.19"}, "bader_charges_e": {"B143": 1.93, "H144": -0.64}, "homo_lumo_gap_eV": {"r²SCAN+rVV10": 6.27, "HSE06-D3(BJ)": 7.17}}, {"state": "the path's start", "is": "a minimum", "energy_eV": -0.09, "lengths_Å": {"B143–C7": 4.74, "H144–C6": 6.21, "B143–H144": 1.19}, "stiff_vibrations_per_cm": [1383, 2555, 2680, 2689], "bonded_neighbours_Å": {"C6": "C7 1.39, C26 1.52, C22 1.52", "C7": "C6 1.39, C27 1.52, C23 1.52", "B143": "H144 1.19, H145 1.19, H146 1.19", "H144": "B143 1.19"}, "bader_charges_e": {"C6": -0.1, "C7": -0.1, "B143": 1.93, "H144": -0.64, "sum over the atoms from the gas": 0.0}, "gap_eV": {"r²SCAN+rVV10": 1.99, "HSE06-D3(BJ)": 2.64}, "dipole_e_Å": -0.06}, {"state": "the path's end", "is": "a minimum", "energy_eV": -3.8, "lengths_Å": {"B143–C7": 1.53, "H144–C6": 1.1, "B143–H144": 2.18}, "stiff_vibrations_per_cm": [1319, 2588, 2642, 2969], "bonded_neighbours_Å": {"C6": "H144 1.10, C26 1.53, C22 1.53, C7 1.73", "C7": "B143 1.53, C27 1.55, C23 1.55, C6 1.73", "B143": "H145 1.19, H146 1.19, C7 1.53", "H144": "C6 1.10"}, "bader_charges_e": {"C6": -0.06, "C7": -0.74, "B143": 1.96, "H144": -0.01, "sum over the atoms from the gas": 0.64}, "gap_eV": {"r²SCAN+rVV10": 3.85, "HSE06-D3(BJ)": 4.59}, "dipole_e_Å": -0.07}]}, "structures": {"about": "Positions in Å of the reacting groups and the atoms that hold them, with the vacuum along +z. The slab is periodic in its plane, so two bonded atoms may be printed a cell apart. The minima and saddles are r²SCAN+rVV10's.", "the path's start": "C6 4.34 3.77 12.05; C7 5.73 3.77 12.05; C22 3.86 2.49 11.40; C23 6.20 2.49 11.40; C26 3.86 5.06 11.40; C27 6.20 5.06 11.40; B143 8.13 3.05 16.07; H144 7.76 3.12 17.19; H145 7.50 2.45 15.26; H146 9.15 3.58 15.75", "the path's end": "C6 4.16 3.77 12.18; C7 5.89 3.77 12.22; C22 3.86 2.49 11.39; C23 6.20 2.50 11.40; C26 3.86 5.05 11.39; C27 6.20 5.05 11.40; B143 5.77 3.77 13.74; H144 3.67 3.77 13.17; H145 5.66 2.76 14.36; H146 5.67 4.79 14.36"}, "run_times": ["relaxations with the learned potential PET-MAD and D3(BJ) (142 atoms): 45 s on 8 vCPUs (AMD EPYC).", "search for the step's paths with the learned potential PET-MAD and D3(BJ) (146 atoms): 4,422 s on 16 vCPUs (AMD EPYC).", "r²SCAN+rVV10 relaxation in our DFT code, with the learned potential PET-MAD choosing the steps, 2 runs (142 to 146 atoms): 113 to 136 s each on 16 vCPUs (Intel Xeon).", "r²SCAN+rVV10 single point in our DFT code, with a search for lower electronic states, 4 runs (142 to 146 atoms): 123 to 265 s each on 16 vCPUs (AMD EPYC 9755, Intel Xeon Platinum 8488C).", "r²SCAN+rVV10 relaxation of a molecule in our DFT code, with the learned potential PET-MAD choosing the steps (4 atoms): 18 s on 8 vCPUs (AMD EPYC).", "r²SCAN+rVV10 single point of a molecule in our DFT code, with a search for lower electronic states (4 atoms): 20 s on 8 vCPUs (AMD EPYC).", "r²SCAN+rVV10 search for saddles and their ends in our DFT code, with the learned potential PET-MAD choosing the steps (146 atoms): 2,132 s on 16 vCPUs (AMD EPYC).", "rev-vdW-DF2 single point of a molecule in our DFT code, with a search for lower electronic states (4 atoms): 9 s on 8 vCPUs (AMD EPYC).", "RPBE single point of a molecule in our DFT code, with a search for lower electronic states (4 atoms): 6 s on 8 vCPUs (AMD EPYC).", "HSE06-D3(BJ) single point of a molecule in our DFT code, with a search for lower electronic states (4 atoms): 12 s on 8 vCPUs (AMD EPYC).", "ωB97M-V single point of a molecule in our DFT code, with a search for lower electronic states (4 atoms): 25 s on 8 vCPUs (AMD EPYC).", "rev-vdW-DF2 single point in our DFT code, with a search for lower electronic states (142 atoms): 145 s on 16 vCPUs (AMD EPYC 9755).", "RPBE single point in our DFT code, with a search for lower electronic states (142 atoms): 112 s on 16 vCPUs (Intel Xeon 6975P-C).", "HSE06-D3(BJ) single point in our DFT code, with a search for lower electronic states (142 atoms): 30 s on one H100.", "ωB97M-V single point in our DFT code, with a search for lower electronic states (142 atoms): 37 s on one H100.", "rev-vdW-DF2 single points on 2 structures in our DFT code, with a search for lower electronic states (146 atoms): 583 s on 16 vCPUs (Intel Xeon).", "RPBE single points on 2 structures in our DFT code, with a search for lower electronic states (146 atoms): 206 s on 16 vCPUs (AMD EPYC 9755).", "HSE06-D3(BJ) single points on 2 structures in our DFT code, with a search for lower electronic states (146 atoms): 37 s on one H100.", "ωB97M-V single points on 2 structures in our DFT code, with a search for lower electronic states (146 atoms): 76 s on one H100.", "r²SCAN+rVV10 force constants by finite differences in our DFT code, 3 runs (142 to 146 atoms): 437 to 954 s each on 16 vCPUs (Intel Xeon).", "r²SCAN+rVV10 force constants by finite differences in our DFT code (4 atoms): 39 s on 8 vCPUs (AMD EPYC).", "single points of a molecule or a capped cluster in HSE06-D3(BJ), ωB97M-V, r²SCAN+rVV10, in a triple-zeta basis, in our DFT code, 4 runs (4 to 25 atoms): 3 to 19 s each on 8 vCPUs (AMD EPYC, AMD EPYC 9755).", "CCSD(T) of a molecule or a capped cluster in a triple-zeta basis, with MP2 in a quadruple-zeta one, in our DFT code, 3 runs (21 to 25 atoms): 281 to 423 s each on 16 vCPUs (AMD EPYC 9755, Intel Xeon).", "CCSD(T) of a molecule or a capped cluster in a triple-zeta basis, with MP2 in a quadruple-zeta one, in our DFT code (4 atoms): 4 s on 8 vCPUs (AMD EPYC)."]}